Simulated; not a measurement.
{"formula": "K3CeY3Te8", "space_group": "R-3m", "property": "relaxed structure and formation energy", "method": {"name": "r²SCAN+rVV10", "program": "dft", "known_error": "On compounds with a large volume per atom in our tests, it missed measured formation enthalpies by 0.06 eV per atom and volumes by 1.7% on average. Its competing phases and elements may have used any of our builds. Put on one zero, their energies agreed within 0.13 meV per atom in nine of ten, but about one magnetic run in fifty ended in another state."}, "notes": ["A learned potential took the relaxation's first steps, and DFT finished it. No distortion of lower symmetry was looked for, except any that an order of spins or orbitals brings, so the crystal may be unstable against one.", "The values with spin–orbit coupling rest on a further run, with no atom moved. All the others leave it out.", "The hull is built from a list of measured and predicted phases of these elements, in the same method. Most of those were relaxed by a learned potential and then loosely by DFT, which in a few left the potential's cell as it was.", "In our tests the cohesive energies of 22 transition metals missed by 0.4 eV per atom on average, and a compound carries its elements' errors in proportion.", "A label such as Te1 counts that element's sites, in the structure's order.", "The formation energy is relative to bcc K, fcc Ce, hcp Y (ferromagnetic in r²SCAN+rVV10, unlike the real metal; the moments lower that metal by about 40 meV per Y atom) and trigonal Te.", "Our list of phases has no other structure of this formula, so none was compared.", "r²SCAN leaves the 4f electron of trivalent Ce at the Fermi level, which can make an insulator a metal. A partly filled 4f shell has several states in r²SCAN, and a calculation can end in one that is up to 0.1 eV per atom above the lowest.", "Without spin–orbit coupling, a narrow gap in r²SCAN+rVV10 of a compound of Sb, Te, Hg or Tl can be too wide as well as too narrow.", "With spin–orbit coupling a gap in r²SCAN+rVV10 is usually too narrow, so it needn't be nearer the real one than the gap without."], "caution": "Some of these results are doubtful; see the notes after them.", "structure": {"cell": {"a": 8.868, "c": 24.522}, "sites": [["K", "9d", 0.5, 0, 0.5], ["Ce", "3a", 0, 0, 0], ["Y", "9e", 0.5, 0, 0], ["Te", "6c", 0, 0, 0.2627], ["Te", "18h", 0.1655, 0.8345, 0.5963]], "relaxed_in": "r²SCAN+rVV10", "before_relaxation": {"source": "a calculated one from the Alexandria database", "space_group": "R-3m", "cell": {"a": 8.932, "c": 25.109}, "sites": [["K", "9d", 0.5, 0, 0.5], ["Ce", "3a", 0, 0, 0], ["Y", "9e", 0.5, 0, 0], ["Te", "6c", 0, 0, 0.2639], ["Te", "18h", 0.1657, 0.8343, 0.5978]]}}, "values": {"formation_energy_eV_per_atom": -1.584, "energy_above_hull_meV_per_atom": 52, "cohesive_energy_eV_per_atom": 4.26, "band_gap_eV": 0.62, "gap_is_direct": true, "least_direct_gap_eV": 0.62, "density_g_per_cm3": 4.61, "volume_Å3_per_atom": 37.11, "magnetic_order": "none", "formation_energy_with_spin_orbit_eV_per_atom": -1.581, "band_gap_with_spin_orbit_eV": 0.43, "least_direct_gap_with_spin_orbit_eV": 0.45, "dimensions_of_bonding": 3, "is_polar": false, "nearest_neighbours_Å": {"Y–Te": 3.08, "Ce–Te": 3.1, "K–Te": 3.48}, "neighbours": {"K": "6 Te (2 at 3.48 and 4 at 3.49 Å) [KTe₆ octahedron, angles 79 to 101°]", "Ce": "6 Te at 3.10 Å [CeTe₆ octahedron]", "Y": "6 Te (4 at 3.08 and 2 at 3.09 Å) [YTe₆ octahedron]", "Te1": "3 Y at 3.09 Å and 3 K at 3.48 Å", "Te2": "2 Y at 3.08 Å, 1 Ce at 3.10 Å and 2 K at 3.49 Å"}, "lowest_mixture_of_other_formulas": [{"formula": "KYTe2", "space_group": "R-3m", "share_of_atoms": 0.8, "formation_energy_eV_per_atom": -1.666, "structure_is_from": "the Materials Project"}, {"formula": "Ce10Te19", "space_group": "P4_2/n", "share_of_atoms": 0.176, "formation_energy_eV_per_atom": -1.563, "structure_is_from": "the Materials Project"}, {"formula": "CeTe3", "space_group": "Cmcm", "share_of_atoms": 0.024, "formation_energy_eV_per_atom": -1.173, "structure_is_from": "the Materials Project"}], "energy_above_that_mixture_meV_per_atom": 52}, "notes_on_the_results": {"notes": ["With a gap as narrow as this crystal's, r²SCAN+rVV10 can put the wrong valley lowest, as it does in Ge.", "Through its 6 Te, Ce shares edges with 6 Y. Through its 6 Te, Y shares edges with 2 Ce and 4 Y. That count leaves out K.", "No moments survive from a start with parallel spins.", "The band gap is direct, at Γ. The conduction bands are as low at the zone-boundary point k = (0, 0.5, 1), to within 0.01 eV. Here k is in the reciprocal axes of the conventional cell.", "Its Ce comes out tetravalent, with no moment, which is doubtful in a compound without N, O, F or Cl: in our tests Ce was trivalent in all 30 such compounds that had a gap and a measured structure, though most of their formulas ask for that. So the real crystal, if it exists, may have moments on Ce, and then a narrower gap or none, whatever the method's usual error."]}, "run_times": {"relaxation_and_ground_state": ["The learned potential PET-MAD, first guess at the structure, which DFT may not use (15 atoms): 12 s on 4 vCPUs (AMD EPYC).", "r²SCAN+rVV10 single point, 2 runs (15 atoms): 13 s (25 k-points) and 15 s (16 k-points, spin-polarised) on 4 vCPUs.", "r²SCAN+rVV10 single point (15 atoms, 128 k-points): 6 s on 16 vCPUs (AMD EPYC).", "r²SCAN+rVV10 relaxation, 2 runs (15 atoms): 9 s (50 k-points, 5 steps) and 13 s (108 k-points, 2 steps) on 16 vCPUs.", "r²SCAN+rVV10 single point with band energies, 2 runs (15 atoms, 50 k-points): 15 s (bands at 14 k-points) and 16 s (bands at 33 k-points) on 16 vCPUs (Intel Xeon).", "r²SCAN+rVV10+SOC single point with band energies, 2 runs (15 atoms, 25 k-points): 17 s (with a search for the band edges over many further k-points) and 23 s (bands at 8 k-points) on 16 vCPUs (Intel Xeon).", "Together these used 29 vCPU-minutes."]}}